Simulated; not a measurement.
{"title": "A matched pair for the selective deposition of Mo: Mo(NMe₂)₄, with no inhibitor, on Cu(111) and on SiO₂", "precursor": "Mo(NMe₂)₄ [tetrakis(dimethylamido)molybdenum]", "co-reactant": "H₂ [hydrogen]", "series": ["Selective deposition: Mo(NMe₂)₄ [tetrakis(dimethylamido)molybdenum], with no inhibitor, on two surfaces. The first is each member in turn, and the second is amorphous SiO₂ with 4.1 OH per nm²", "Selective deposition: each precursor, with no inhibitor, on two surfaces. The first is bare Cu(111), and the second is amorphous SiO₂ with 4.1 OH per nm²"], "method": "Plane-wave PAW DFT, on periodic slabs. Learned potentials quenched any glass and proposed the poses and paths, and r²SCAN+rVV10 refined the lowest, so it gives the structures, bond lengths and charges. The other functionals' energies are single points on those structures, with hybrids only where the slab has a gap. A lower pose or path may exist, and only a few sorts of first reaction were searched.", "known_errors": "Such calculations failed our test of whether they predict a measured selectivity. A kinetic rule, which we fixed beforehand, turned their energies into a call of growth on one surface, on the other, or with no selectivity. It was right for 22 of 50 published cases (44%), where always saying “no selectivity” is right for 25. Of the 25 selective cases it got 6 and had 3 backwards, and it called 9 of the other 25 selective. Where all the functionals agreed it was right for 19 of 38. On 24 further cases it got 11, as does that same guess. This tests the slabs, the energies and that rule together, and says nothing of any one energy's accuracy. The simpler comparisons of rates that are given here weren't tested themselves, and neither they nor the methods' agreement should be read as a forecast of whether or where a film grows. Each surface is one small, ideal patch, which is taken to stay as it is. A rate is that of the most reactive site that was found, however scarce, so a face with few such sites can seem as reactive as one with many. Steps, grain boundaries, dirt, later reactions, the precursor's decomposition in the gas and the growth of nuclei are left out, so a ratio of first steps' rates isn't a film's selectivity. This method's transition states missed our check against measurements: r²SCAN+rVV10 put 18 of 19, mostly of small molecules on silicon and metals, lower against the gas than experiments do, and was off by 0.38 eV on average (76% of their mean size, or 3.7 decades in a rate at 250 °C), and rev-vdW-DF2 by 0.30 eV (59%). A second check judged r²SCAN+rVV10's mean errors by pass marks that we fixed beforehand. Its measurements are mostly of small molecules, and its desorptions mostly of weakly bound ones, near 200 K. The 55 free-energy barriers to desorption from metals were 22% off, mostly too high, which passes, but is no better than guessing one value for all (rev-vdW-DF2 was 30% off, mostly too low, and misses). Without Au and Ag r²SCAN+rVV10's error is 32%, which would miss. The 31 on bare oxides and graphite were 18% off, which passes (rev-vdW-DF2 was 29% off, and misses). The 20 prefactors of desorption were 1.5 decades off, mostly too high, which only just passes, but is no better than guessing one value for all. The 16 free-energy barriers to a first reaction on metals were 26% off, mostly too low, which misses (rev-vdW-DF2 was 26% off, mostly too low, and misses). The 14 free-energy barriers to a layer's decomposition on metals were 51% off, mostly too high, which misses, and is no better than guessing one value for all (rev-vdW-DF2 was 50% off, and misses). The worst was four times too high, in a perfect layer that left its fragments no free site, and 3 more layers gave no value. The 10 chances that a precursor reacts at a collision were 4.2 decades off, too high in 8, which misses, and is no better than guessing one value for all (rev-vdW-DF2 was 4.0 decades off, too high in 8, and misses). About half of those references are our estimates from the dose that saturates a face, whereas the calculation is for its best site. The 12 chances that H₂ or CH₄ reacts at a collision with a metal were 1.6 decades off, too high in 12, which passes (rev-vdW-DF2 was 1.0 decades off, too high in 10, and passes). The 43 full layers' densities were 27% off, which misses. On metals the outcome was right for 42 of 43 molecules that react on heating, and 18 of 27 that leave whole, which misses. Another 5 of its slowest cases hadn't ended. No rate was checked for a precursor of Mo, Ru or Hf, on a native oxide, or for any precursor on a layer. The SiO₂ slab isn't in its lowest form. The values here count from the slab as it was prepared, unless they say otherwise.", "definitions": "Energies are electronic ones, in eV, with no zero-point term. A binding energy, a top and a reaction energy count from the surface and the molecule apart, and are negative where they lie lower. A reaction's top is its highest saddle, or what stands in for one, and its products may lie higher still. Its barrier is that top above the whole molecule's bound state, as it's given. No barrier was searched between that state and the gas or a path's start, so the desorption barrier is taken as the binding's size. A reaction's values are those of the site where its path was followed, and its product may lie lower at another. A table of the fastest reaction's rates takes each method's own fastest at each temperature. A star marks what is bound to the surface, and ·H a molecule or ligand that has taken up a hydrogen.", "rates": {"about": "Rates are by transition-state theory, from each named method's energies on r²SCAN+rVV10's structures, with a value for each temperature. The spread is the range of the methods' logarithms. rev-vdW-DF2 and optB88-vdW are close kin, so their agreement shows little. Gases are ideal, with their translation, rigid rotation, symmetry number and spin. Calculated vibrations are r²SCAN+rVV10's harmonic ones, of the whole molecule and of the surface's light atoms that it engages. A small imaginary one counts as real, and any under 50 cm⁻¹ is raised to that. Estimated vibrations come from a rule of ours, which turns a gas's rigid motions into soft vibrations and is fitted to calculated ones, so their prefactors are only typical ones. On 919 calculated states, most of them outside that fit, it misses the free energy's thermal part by 12% on average (about 13-fold in a rate at 280 °C), and by far more with bulky ligands, so it's shifted to match a like calculated state where there is one. Every site is taken to cover 0.2 nm², to match the calculated one, to ignore its neighbours and to trap each molecule that strikes it while it's empty. Desorption follows from that by detailed balance. “At once” marks a constant over kT/h, about 10¹³ s⁻¹, where this theory fails and no spread is given. A reaction's rate is how fast an unreacted site is converted for good, if that were its only reaction. A product can fall back until its by-product leaves, or until a further step uses it up, which is assumed to take a second. Only the time that a site spends unreacted is counted, so a rate can exceed that step's. A reaction with no barrier, whose product lies below the bound molecule, is taken straight from the gas, with no wait as that molecule, so its rate is an upper limit. An H atom that splits off an arriving molecule on a metal is assumed not to return. The rate includes the wait for a molecule, so it can't exceed the collisions, and methods that all reach that limit may still differ on the barrier. Tunnelling, other conformers and a weakly bound molecule's free gliding are left out, so the spread isn't the whole error. These are single steps on an ideal face, and not rates of growth.", "celsius": [150, 250, 350], "pressures_Pa": {"precursor": 10, "co-reactant": 100}}, "surfaces": {"Cu(111)": {"is": "bare Cu(111)", "work_function_eV": {"r²SCAN+rVV10": 4.93}}, "SiO₂": {"is": "amorphous SiO₂ with 4.1 OH per nm²", "note": "This is one patch of 1.5 nm² of one glass, whose sites differ from each other and from other patches'. It has strained small rings, and hollows about 5 Å deep.", "slab's_band_edges_from_the_vacuum_eV": {"r²SCAN+rVV10": {"highest_filled": -8.15, "lowest_empty": -1.93}, "HSE06-D3(BJ)": {"highest_filled": -9.09, "lowest_empty": -1.75}}}}, "precursor_on_the_clean_surfaces": {"Cu(111)": {"cell": "0.88 nm², 64 atoms before the gas, 4×4 k-points and 510 eV", "doubts": ["Some of these results are doubtful; see the notes after them."], "whole_molecule": {"held_by": "4 bonds between its Mo and the face's Cu and 2 bonds between its N and the face's Cu", "shortest_distances_Å": {"its Mo to the face's Cu": 2.7, "its N to the face's Cu": 2.05}, "its_most_stretched_bond": "Mo–N, by 14%", "bader_charge_of_the_bound_molecule_e": -0.01, "binding_energy_eV": {"r²SCAN+rVV10": -1.84, "rev-vdW-DF2": -1.2, "optB88-vdW": -1.4, "spread": "0.64 eV (35%)"}, "vibrations": "calculated", "desorption": {"log10_prefactor_per_second_at_250_C": 21.6, "log10_rate_constant_per_second": {"r²SCAN+rVV10": [0.6, 4.7, 7.4], "rev-vdW-DF2": [8.3, 10.9, 12.6], "optB88-vdW": [5.9, 8.9, 10.9], "spread": [7.7, 6.2, 5.2]}}}, "fastest_reaction_by_r²SCAN+rVV10_at_250_C": {"equation": "Mo(NMe₂)₄ → C₈H₂₃MoN₄* + H*, by C–H scission", "doubts": ["Some of these results are doubtful; see the notes after them."], "sort": "scission of one of its C–H bonds", "lengths_at_its_top_Å": {"C–H, parting": 1.58}, "bader_charge_of_the_gas's_atoms_at_its_end_e": -0.44, "barrier_eV": {"r²SCAN+rVV10": 0.77, "rev-vdW-DF2": 0.74, "optB88-vdW": 0.78, "spread": "0.04 eV (5%)"}, "top_eV": {"r²SCAN+rVV10": -1.07, "rev-vdW-DF2": -0.46, "optB88-vdW": -0.63, "spread": "0.61 eV (57%)"}, "reaction_energy_eV": {"r²SCAN+rVV10": -1.55, "rev-vdW-DF2": -0.77, "optB88-vdW": -0.87, "spread": "0.78 eV (50%)"}, "vibrations": "calculated and estimated", "log10_prefactor_per_second_at_250_C": 13.8, "notes_on_the_results": {"doubts": ["By r²SCAN+rVV10 at 250 °C its H could return within a second, so its rate holds only if that H is carried off.", "On its path the molecule comes near its periodic image, so the values include that contact.", "Its reaction energy is that of a lower form of the product, to which no way was calculated."]}}, "log10_rate_of_the_fastest_reaction_per_site_per_second": {"r²SCAN+rVV10": [4.2, 4.1, 4.1], "rev-vdW-DF2": [2.6, 1.3, 0.5], "optB88-vdW": [4.0, 2.9, 1.9], "spread": [1.6, 2.8, 3.6]}, "other_reactions": [{"equation": "Mo(NMe₂)₄ → Mo(NMe₂)₃* + NMe₂*", "doubts": ["Some of these results are doubtful; see the notes after them."], "r²SCAN+rVV10": {"top_eV": -1.31, "reaction_energy_eV": -1.93}, "notes_on_the_results": {"doubts": ["At 250 °C its product mostly falls back.", "Its saddle is very loose, or another motion's.", "On its path the molecule comes near its periodic image, so the values include that contact.", "Its reaction energy is that of a lower form of the product, to which no way was calculated."]}}], "notes_on_the_results": {"doubts": ["The bound molecule comes within 2.7 Å of its periodic image, so its energy includes that contact."]}}, "SiO₂": {"cell": "1.45 nm², 101 atoms before the gas, 1×1 k-points and 540 eV", "whole_molecule": {"held_by": "2 hydrogen bonds between its N and the face's H", "shortest_distances_Å": {"its N to the face's H": 1.6}, "bader_charge_of_the_bound_molecule_e": 0.19, "binding_energy_eV": {"r²SCAN+rVV10": -1.38, "rev-vdW-DF2": -1.27, "optB88-vdW": -1.58, "HSE06-D3(BJ)": -1.42, "ωB97M-V": -1.3, "spread": "0.31 eV (22%)"}, "vibrations": "calculated", "desorption": {"log10_prefactor_per_second_at_250_C": 19.6, "log10_rate_constant_per_second": {"r²SCAN+rVV10": [4.1, 7.1, 9.1], "rev-vdW-DF2": [5.4, 8.1, 10.0], "optB88-vdW": [1.8, 5.2, 7.5], "HSE06-D3(BJ)": [3.7, 6.7, 8.8], "ωB97M-V": [5.1, 7.9, 9.8], "spread": [3.6, 2.9, 2.5]}}}, "fastest_reaction_by_r²SCAN+rVV10_at_250_C": {"equation": "O–H* + Mo(NMe₂)₄ → O–Mo(NMe₂)₃* + HNMe₂", "doubts": ["Some of these results are doubtful; see the notes after them."], "sort": "exchange of its NMe₂ with the face's O–H", "reaction_energy_with_the_by_product_in_the_gas_eV": {"r²SCAN+rVV10": -1.19, "rev-vdW-DF2": -1.06, "optB88-vdW": -1.35, "HSE06-D3(BJ)": -1.28, "ωB97M-V": -1.29, "spread": "0.29 eV (24%)"}, "desorption_barrier_of_the_by_product_eV": {"r²SCAN+rVV10": 0.58, "rev-vdW-DF2": 0.45, "optB88-vdW": 0.6, "HSE06-D3(BJ)": 0.39, "ωB97M-V": 0.6, "spread": "0.21 eV (36%)"}, "vibrations": "calculated", "notes_on_the_results": {"doubts": ["No barrier was found on the path to its product, so its rate is an upper limit."]}}, "log10_rate_of_the_fastest_reaction_per_site_per_second": {"r²SCAN+rVV10": [4.2, 4.1, 4.1], "rev-vdW-DF2": [4.2, 4.1, 4.1], "optB88-vdW": [4.2, 4.1, 4.1], "HSE06-D3(BJ)": [4.2, 4.1, 4.1], "ωB97M-V": [4.2, 4.1, 4.1], "spread": [0.0, 0.0, 0.0]}}}, "co_reactant_on_the_clean_surface": {"Cu(111)": {"cell": "0.88 nm², 64 atoms before the gas, 4×4 k-points and 510 eV", "whole_molecule": {"held_by": "no bond or hydrogen bond, going by distances", "shortest_distances_Å": {"its H to the face's Cu": 2.99}, "bader_charge_of_the_bound_molecule_e": -0.01, "binding_energy_eV": {"r²SCAN+rVV10": -0.04, "rev-vdW-DF2": -0.04, "optB88-vdW": -0.06, "spread": "0.02 eV"}, "vibrations": "calculated", "desorption": {"log10_prefactor_per_second_at_250_C": 11.4, "log10_rate_constant_per_second": {"r²SCAN+rVV10": [11.9, 11.8, 11.7], "rev-vdW-DF2": [12.0, 11.9, 11.8], "optB88-vdW": [11.8, 11.7, 11.6], "spread": [0.2, 0.2, 0.2]}}}, "fastest_reaction_by_r²SCAN+rVV10_at_250_C": {"equation": "H₂ → H* + H*", "doubts": ["Some of these results are doubtful; see the notes after them."], "sort": "scission of its H–H bond", "lengths_at_its_top_Å": {"H–H, parting": 0.91}, "bader_charge_of_the_gas's_atoms_at_its_end_e": -0.6, "barrier_eV": {"r²SCAN+rVV10": 0.37, "rev-vdW-DF2": 0.57, "optB88-vdW": 0.68, "spread": "0.31 eV (84%)"}, "top_eV": {"r²SCAN+rVV10": 0.33, "rev-vdW-DF2": 0.53, "optB88-vdW": 0.62, "spread": "0.29 eV (88%)"}, "reaction_energy_eV": {"r²SCAN+rVV10": -0.73, "rev-vdW-DF2": -0.38, "optB88-vdW": -0.28, "spread": "0.45 eV (62%)"}, "vibrations": "calculated", "log10_prefactor_per_second_at_250_C": 9.6, "notes_on_the_results": {"doubts": ["By r²SCAN+rVV10 at 250 °C its H could return within a second, so its rate holds only if that H is carried off.", "Its reaction energy is that of a lower form of the product, to which no way was calculated."]}}, "log10_rate_of_the_fastest_reaction_per_site_per_second": {"r²SCAN+rVV10": [0.7, 1.4, 1.8], "rev-vdW-DF2": [-1.7, -0.6, 0.2], "optB88-vdW": [-2.8, -1.5, -0.6], "spread": [3.5, 2.9, 2.4]}}}, "co_reactant_on_what_the_precursor_leaves_at_250_C": {"SiO₂": {"the_fragment": "It's the product of O–H* + Mo(NMe₂)₄ → O–Mo(NMe₂)₃* + HNMe₂. The fragment is taken as given. By r²SCAN+rVV10 at 250 °C and 10 Pa it forms at 10^4.1 s⁻¹ for each site. An atom that is called the face's may be the fragment's.", "cell": "1.45 nm², 128 atoms before the gas, 1×1 k-points and 540 eV", "doubts": ["Some of these results are doubtful; see the notes after them."], "whole_molecule": {"held_by": "2 bonds between its H and the face's Mo", "shortest_distances_Å": {"its H to the face's Mo": 1.76}, "its_most_stretched_bond": "H–H, by 23%", "bader_charge_of_the_bound_molecule_e": -0.16, "binding_energy_eV": {"r²SCAN+rVV10": -0.18, "rev-vdW-DF2": -0.11, "optB88-vdW": -0.09, "HSE06-D3(BJ)": 0.1, "ωB97M-V": 0.13, "spread": "0.31 eV (172%)"}, "vibrations": "calculated", "desorption": {"log10_rate_constant_per_second": {"r²SCAN+rVV10": ["at once", "at once", "at once"], "rev-vdW-DF2": ["at once", "at once", "at once"], "optB88-vdW": ["at once", "at once", "at once"], "HSE06-D3(BJ)": ["at once", "at once", "at once"], "ωB97M-V": ["at once", "at once", "at once"]}}}, "fastest_reaction_by_r²SCAN+rVV10_at_250_C": {"equation": "Mo(NMe₂)₃* + H₂ → MoH(NMe₂)₂* + HNMe₂", "sort": "transfer of its hydrogen to the fragment's NMe₂", "lengths_at_its_top_Å": {"H–H, parting": 1.09, "H–N, forming": 1.28, "Mo–H, forming": 1.83}, "barrier_eV": {"r²SCAN+rVV10": 1.02, "rev-vdW-DF2": 1.05, "optB88-vdW": 1.08, "HSE06-D3(BJ)": 0.81, "ωB97M-V": 0.79, "spread": "0.29 eV (28%)"}, "top_eV": {"r²SCAN+rVV10": 0.84, "rev-vdW-DF2": 0.93, "optB88-vdW": 0.99, "HSE06-D3(BJ)": 0.91, "ωB97M-V": 0.92, "spread": "0.15 eV (18%)"}, "reaction_energy_with_the_by_product_in_the_gas_eV": {"r²SCAN+rVV10": 0.84, "rev-vdW-DF2": 0.89, "optB88-vdW": 0.98, "HSE06-D3(BJ)": 0.77, "ωB97M-V": 0.74, "spread": "0.24 eV (29%)"}, "desorption_barrier_of_the_by_product_eV": {"r²SCAN+rVV10": 0.76, "rev-vdW-DF2": 0.66, "optB88-vdW": 0.7, "HSE06-D3(BJ)": 0.56, "ωB97M-V": 0.8, "spread": "0.24 eV (32%)"}, "vibrations": "calculated", "log10_prefactor_per_second_at_250_C": 13.8}, "log10_rate_of_the_fastest_reaction_per_site_per_second": {"r²SCAN+rVV10": [-6.8, -4.7, -3.3], "rev-vdW-DF2": [-8.0, -5.7, -4.2], "optB88-vdW": [-8.6, -6.2, -4.6], "HSE06-D3(BJ)": [-7.6, -5.4, -3.9], "ωB97M-V": [-7.8, -5.6, -4.1], "spread": [1.8, 1.5, 1.3]}, "notes_on_the_results": {"doubts": ["The bound molecule has a bond far longer than in the gas (H–H, by 23%), so it's only loosely called whole.", "D3's coefficients for Mo switch near these structures, by a step of about 0.09 eV for each such atom, so HSE06-D3(BJ)'s values are less sure."]}}}, "comparison": {"about": "These are calculated steps on ideal slabs, and no forecast of whether or where a film grows, even where the methods agree. A rule that we built on such steps called 22 of 50 published cases of selective deposition rightly (44%), where always saying “no selectivity” gets 25. What follows comes from the same states as the rates above. The precursor's uptake is how often an empty site gains it for at least a second. Where the bound molecule stays that long, every collision is assumed to count, less any that a calculated saddle before that state turns back. Otherwise it's the collisions times the chance of its likeliest reaction that leaves its central atom there. It has a range where a product can fall back or carry that atom off, or where the whole molecule, if it ignored its neighbours, would fill most sites but leaves within a second, as the further step that uses that state up takes a second or no time. Where r²SCAN+rVV10 has a by-product leave within that second, its calculated exit is the further step, and gives no range.", "log10_of_the_precursor's_uptake_on_Cu(111)_over_that_on_SiO₂": {"r²SCAN+rVV10": [0.0, 0.0, 0.0], "rev-vdW-DF2": [-1.6, -2.8, -3.6], "optB88-vdW": [-0.1, -1.2, -2.3], "spread": [1.6, 2.8, 3.6]}, "at_250_C": "By r²SCAN+rVV10, on Cu(111) the precursor is taken up by reacting (Mo(NMe₂)₄ → C₈H₂₃MoN₄* + H*, by C–H scission), at about 10^4 s⁻¹. On Cu(111) that holds only if the H that it loses doesn't return. On SiO₂ the precursor is taken up by reacting (O–H* + Mo(NMe₂)₄ → O–Mo(NMe₂)₃* + HNMe₂), at about 10^4 s⁻¹. On SiO₂ DFT didn't search for a barrier on the way to that path's start, so the rate may be too high. Its calculated uptake is within tenfold on the two by r²SCAN+rVV10, but at least tenfold faster on SiO₂ by rev-vdW-DF2 and optB88-vdW. It's over 1 s⁻¹ on both by all 3 methods."}, "run_times": {"about": "Measured hours of all the calculations that this pair draws on, most of which other records share. A card is a GPU.", "programs": ["dft", "dft", "PET-MAD-S 1.6.0", "simple-dftd3 1.7"], "r²SCAN+rVV10": {"core_hours": 1874.7}, "rev-vdW-DF2": {"core_hours": 53.25}, "optB88-vdW": {"core_hours": 56.12}, "HSE06-D3(BJ)": {"core_hours": 20.15, "card_hours": 0.04}, "ωB97M-V": {"core_hours": 35.13, "card_hours": 0.09}, "searches, and other runs": {"core_hours": 176.09, "card_hours": 0.09}}}